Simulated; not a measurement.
{"formula": "Sr8As5I", "space_group": "I-4", "property": "orbital make-up of the electronic states", "method": {"name": "r²SCAN+rVV10, with Löwdin's projections of the states", "program": "our DFT code", "known_error": "In our tests on 61 crystals, our DFT code and VASP agreed within 0.05 eV on a centre and 1 point on a share nine times in ten, but another choice of orbitals often changes a share by 10 to 60% of itself, and typically moves a centre by 0.1 eV, or by 0.3 for an early metal's d and 0.7 for a metal's p."}, "notes": ["Our DFT code projects the states on free atoms' orbitals, made orthogonal by Löwdin's method, and our own script averages over energy, so counts and shares are approximate.", "A shell's centre is the mean energy of the middle 80% of its filled states, over all its element's atoms, and its marks are the means around their 10% and 90% points. Its count includes its share of the bonds, so a formally empty shell has one too.", "Energies are from the valence-band top, and states are counted down to −17 eV. A shell may have gaps between its marks, so its centre is a mean and needn't be a level. Weight in a distant band can pull a mark far out, and the centre too.", "The shares of the highest filled and the lowest empty state are means over any states that are degenerate with them. Those within 0.3 eV can differ, since a flatter band nearby can outweigh that state.", "The rest of the states lies in shells that aren't named, such as most elements' outer s, or in no orbital, as between the atoms. Most metals' empty p shells aren't projected on, so their neighbours' counts and shares take in part of that weight.", "The empty d shell of Sr is projected on for the shares, and not for the counts.", "The d shell of Sr is wide enough to take in part of the neighbours' states, so its weight in the filled states can be too high.", "These states are calculated without spin–orbit coupling, which would split I 5p.", "The remaining notes are on the crystal's structure and ground state.", "The gap in r²SCAN+rVV10 is typically 20 to 30% too narrow, by our tests."], "values": {"filled_shells": {"As 4s": {"electrons_per_atom": 1.8, "centre_eV": -9.13, "lower_mark_eV": -9.3, "upper_mark_eV": -9.0}, "As 4p": {"electrons_per_atom": 5.0, "centre_eV": -1.07, "lower_mark_eV": -2.0, "upper_mark_eV": -0.4}, "I 5p": {"electrons_per_atom": 5.7, "centre_eV": -4.74, "lower_mark_eV": -4.8, "upper_mark_eV": -4.1}}, "shares_within_0.3_eV_of_the_valence_band_top_percent": {"As 4p": 75, "Sr 4d": 21, "I 5p": 1, "the rest": 3}, "shares_within_0.3_eV_of_the_conduction_band_bottom_percent": {"Sr 4d": 83, "As 4p": 4, "As 4s": 1, "the rest": 11}, "shares_of_the_highest_filled_state_percent": {"As 4p": 80, "Sr 4d": 14, "I 5p": 3, "the rest": 3}, "shares_of_the_lowest_empty_state_percent": {"Sr 4d": 86, "As 4s": 2, "As 4p": 1, "the rest": 11}}, "structure": {"cell": {"a": 9.55, "c": 9.457}, "sites": [["Sr", "8g", 0.0681, 0.3085, 0.931], ["Sr", "8g", 0.0768, 0.1634, 0.309], ["As", "2a", 0, 0, 0], ["As", "8g", 0.1339, 0.2472, 0.6202], ["I", "2c", 0, 0.5, 0.25]], "relaxed_in": "r²SCAN+rVV10", "starting_structure": "a calculated one, made by putting other elements into a structure from the Materials Project or the Crystallography Open Database and relaxing it with the learned potential PET-OMat"}, "ground_state": {"method": "r²SCAN+rVV10", "program": "our DFT code", "energy_above_hull_meV_per_atom": 0, "magnetic_order": "none"}, "run_times": {"this_property": ["Our DFT code, r²SCAN+rVV10 single point with density of states, 2 runs (14 atoms, 4×4×4 k-mesh, 9×9×9 k-mesh for the density of states): 2.2 to 2.3 min each on 16 vCPUs (Intel Xeon).", "Of these, the runs added for the analysis of the shells (methods run: r²SCAN+rVV10) used 36 vCPU-minutes.", "Of these, the runs added for the analysis of the band edges (methods run: r²SCAN+rVV10) used 35 vCPU-minutes.", "A calculation may also rest on runs that weren't added for it."]}}